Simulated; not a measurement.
{"series": "A molecule breaks one of a surface atom's bonds (the etchant: F₂; the proton's relay: none; the atom's end groups: F₃; the atom's bonds to the solid: 1; the earlier steps: 2 × F₂; the kind of bond: one to the solid)", "what_changes": "the surface and its site", "about": "These values are gathered from the members' own records, and the series may have further members that aren't given here. A pair of members is compared in the methods that have both. The methods disagree on it if two put it in opposite orders, each by more than any stated margin, and it's otherwise too close to tell if one is within that margin. Signs are counted likewise. A percentage is null where the mean size is within the margin. Agreement between methods doesn't show that they're right.", "quantities": [{"quantity": "the reaction energy, in eV", "methods_and_checks": ["Plane-wave PAW DFT on slabs in VASP 6.6.1, with no zero-point terms. A learned potential proposed the structures, r²SCAN+rVV10 converged them, and any other method is a single point on those. Where 17 saddles from the same search were set against experiments, mostly for small molecules on silicon and metals, r²SCAN+rVV10's energy from the gas was off by 0.38 eV on average (70% of their mean size), and too low in 16. Against seven measured activation energies of eliminations from silanes, halodisilanes and germanes in the gas, r²SCAN+rVV10 with zero-point terms was off by 0.18 eV on average (8%), and missed our mark on the changes between like reactions (0.28 eV off, or about 100% of their mean size). On those molecules ωB97M-V (7%) and CCSD(T) (5%) met our marks. The highest step of one atom's removal didn't predict the measured activation energies of eight whole etches of Si and SiO₂, and missed our mark. Three of those, all by halogens or their atoms, had a stage for which no path to a stable product was found, and the other five were off by 0.8 eV on average (about 80%). These checks, and any counts of repeated searches, are from calculations in our DFT code, another code. The quickest 26 of 28 steps that were searched afresh in both codes had the same sort of outcome, though in one a search found only a part of the path. Their r²SCAN+rVV10 barriers and other energies differed by a mean 0.018 eV (under 2%), and by at most 0.05 eV but for two reaction energies (0.13 and 0.28 eV), whose searches probably found different products. The other 2 weren't compared. RPBE has no dispersion term, so can put a state that dispersion binds, as it does a large adsorbed molecule, far too high. The methods' agreement is therefore also counted without it."], "members": [{"member": "Ge(100)-(2×1), with one F on each dimer atom; site 1; (*Ge)GeF₃; bond to *Ge (a back bond)", "note": "Its own record lists a doubt. A search for the etchant's first reaction there has a record of its own. Earlier steps left its group in a pit, and the value includes the relief of any strain there.", "r²SCAN+rVV10": -5.21, "HSE06-D3(BJ)": -5.25, "rev-vdW-DF2": -5.11, "RPBE": -5.84}, {"member": "Si(110), with one F on each top Si atom; site 1; (*Si)SiF₃; bond to *Si (a back bond)", "note": "Its own record lists a doubt. Earlier steps left its group in a pit, and the value includes the relief of any strain there.", "r²SCAN+rVV10": -8.96, "HSE06-D3(BJ)": -8.85, "rev-vdW-DF2": -8.66, "RPBE": -9.61}, {"member": "Si₀.₅Ge₀.₅(100)-(2×1), with one F on each dimer atom; site 5; (*Si)GeF₃; bond to *Si (a back bond)", "note": "Its own record lists a doubt. A search for the etchant's first reaction there has a record of its own. Earlier steps left its group in a pit, and the value includes the relief of any strain there.", "r²SCAN+rVV10": -6.0, "HSE06-D3(BJ)": -6.03, "rev-vdW-DF2": -5.81, "RPBE": -6.51}, {"member": "Si₀.₅Ge₀.₅(100)-(2×1), with one F on each dimer atom; site 6; (*Si)SiF₃; bond to *Si (a back bond)", "note": "Its own record lists a doubt. A search for the etchant's first reaction there has a record of its own. Earlier steps left its group in a pit, and the value includes the relief of any strain there.", "r²SCAN+rVV10": -7.79, "HSE06-D3(BJ)": -7.65, "rev-vdW-DF2": -7.43, "RPBE": -7.89}], "agreement": {"margin": 0.03, "all methods but RPBE": {"on_each_member's_sign": {"agree": 4, "disagree": 0}, "on_each_pair's_order": {"agree": 6, "disagree": 0}}, "all methods": {"on_each_member's_sign": {"agree": 4, "disagree": 0}, "on_each_pair's_order": {"agree": 6, "disagree": 0}}, "HSE06-D3(BJ) against r²SCAN+rVV10": {"on_each_member's_sign": {"agree": 4, "disagree": 0}, "on_each_pair's_order": {"agree": 6, "disagree": 0}, "mean_difference": 0.045, "mean_absolute_difference_as_percent_of_the_mean_size": 1.1, "mean_absolute_difference_in_changes_between_members_as_percent_of_their_mean_size": 5.2}, "rev-vdW-DF2 against r²SCAN+rVV10": {"on_each_member's_sign": {"agree": 4, "disagree": 0}, "on_each_pair's_order": {"agree": 6, "disagree": 0}, "mean_difference": 0.238, "mean_absolute_difference_as_percent_of_the_mean_size": 3.4, "mean_absolute_difference_in_changes_between_members_as_percent_of_their_mean_size": 6.8}, "RPBE against r²SCAN+rVV10": {"on_each_member's_sign": {"agree": 4, "disagree": 0}, "on_each_pair's_order": {"agree": 6, "disagree": 0}, "mean_difference": -0.472, "mean_absolute_difference_as_percent_of_the_mean_size": 6.8, "mean_absolute_difference_in_changes_between_members_as_percent_of_their_mean_size": 13.6}}}, {"quantity": "the adsorption energy, in eV", "methods_and_checks": ["Plane-wave PAW DFT on slabs in VASP 6.6.1, with no zero-point terms. A learned potential proposed the structures, r²SCAN+rVV10 converged them, and any other method is a single point on those. Where 17 saddles from the same search were set against experiments, mostly for small molecules on silicon and metals, r²SCAN+rVV10's energy from the gas was off by 0.38 eV on average (70% of their mean size), and too low in 16. Against seven measured activation energies of eliminations from silanes, halodisilanes and germanes in the gas, r²SCAN+rVV10 with zero-point terms was off by 0.18 eV on average (8%), and missed our mark on the changes between like reactions (0.28 eV off, or about 100% of their mean size). On those molecules ωB97M-V (7%) and CCSD(T) (5%) met our marks. The highest step of one atom's removal didn't predict the measured activation energies of eight whole etches of Si and SiO₂, and missed our mark. Three of those, all by halogens or their atoms, had a stage for which no path to a stable product was found, and the other five were off by 0.8 eV on average (about 80%). These checks, and any counts of repeated searches, are from calculations in our DFT code, another code. The quickest 26 of 28 steps that were searched afresh in both codes had the same sort of outcome, though in one a search found only a part of the path. Their r²SCAN+rVV10 barriers and other energies differed by a mean 0.018 eV (under 2%), and by at most 0.05 eV but for two reaction energies (0.13 and 0.28 eV), whose searches probably found different products. The other 2 weren't compared. RPBE has no dispersion term, so can put a state that dispersion binds, as it does a large adsorbed molecule, far too high. The methods' agreement is therefore also counted without it."], "members": [{"member": "Si₀.₅Ge₀.₅(100)-(2×1), with one F on each dimer atom; site 5; (*Si)GeF₃; bond to *Si (a back bond)", "note": "Its own record lists a doubt. A search for the etchant's first reaction there has a record of its own. Earlier steps left its group in a pit, and the value includes the relief of any strain there.", "r²SCAN+rVV10": -0.18, "HSE06-D3(BJ)": -0.04, "rev-vdW-DF2": -0.11, "RPBE": 0.18}, {"member": "Si₀.₅Ge₀.₅(100)-(2×1), with one F on each dimer atom; site 6; (*Si)SiF₃; bond to *Si (a back bond)", "note": "Its own record lists a doubt. A search for the etchant's first reaction there has a record of its own. Earlier steps left its group in a pit, and the value includes the relief of any strain there.", "r²SCAN+rVV10": -0.22, "HSE06-D3(BJ)": 0.0, "rev-vdW-DF2": -0.14, "RPBE": 0.22}], "agreement": {"margin": 0.03, "all methods but RPBE": {"on_each_member's_sign": {"agree": 1, "disagree": 0, "too_close_to_tell": 1}, "on_each_pair's_order": {"agree": 0, "disagree": 1}}, "all methods": {"on_each_member's_sign": {"agree": 0, "disagree": 2}, "on_each_pair's_order": {"agree": 0, "disagree": 1}}, "HSE06-D3(BJ) against r²SCAN+rVV10": {"on_each_member's_sign": {"agree": 1, "disagree": 0, "too_close_to_tell": 1}, "on_each_pair's_order": {"agree": 0, "disagree": 1}, "mean_difference": 0.18, "mean_absolute_difference_as_percent_of_the_mean_size": 90.0, "mean_absolute_difference_in_changes_between_members_as_percent_of_their_mean_size": 200.0}, "rev-vdW-DF2 against r²SCAN+rVV10": {"on_each_member's_sign": {"agree": 2, "disagree": 0}, "on_each_pair's_order": {"agree": 0, "disagree": 0, "too_close_to_tell": 1}, "mean_difference": 0.075, "mean_absolute_difference_as_percent_of_the_mean_size": 37.5, "mean_absolute_difference_in_changes_between_members_as_percent_of_their_mean_size": 25.0}, "RPBE against r²SCAN+rVV10": {"on_each_member's_sign": {"agree": 0, "disagree": 2}, "on_each_pair's_order": {"agree": 0, "disagree": 1}, "mean_difference": 0.4, "mean_absolute_difference_as_percent_of_the_mean_size": 200.0, "mean_absolute_difference_in_changes_between_members_as_percent_of_their_mean_size": 200.0}}}]}